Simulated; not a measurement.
{"material": "LaIr₂ on AlP(001)", "family": "metallic compounds on III–V and II–VI semiconductors", "design": {"semiconductor": "AlP", "face": "(001)", "contact": "LaIr2"}, "name": "LaIr₂ on AlP(001)", "semiconductor": "AlP", "semiconductor_face": "(001)", "contact": "LaIr2", "contact_structure": "relaxed from COD 2310884", "contact_space_group": "Fd-3m", "spin": "none, so any magnetic order is left out", "terminating_element": null, "segregated_element": null, "method": "Periodic cells of alternating semiconductor and contact, each with two interfaces and its own orientation of the contact, which takes the strain. The learned potential PET-MAD chose each cell's endings and arrangement. Our DFT code then relaxed all but the semiconductor's middle in r²SCAN (PAW, 480 eV). A barrier joins r²SCAN's Fermi level to the bulk's HSE06 band edges through the electrostatic potential in that middle, with spin–orbit coupling in the valence edge. It and the interface energy are means of the cell's two interfaces. The interface energy is against the bulk semiconductor and the strained contact, whose strain energy is the learned potential's, at the chemical potentials given, which are in the middle of any range that is left free, and against the pure element for any added atoms. That with no reservoir has each cell at the potentials that favour it least, of those that the two crystals allow. A relaxation has settled once its forces are under 0.12 eV/Å and the next step promises under 0.03 eV, or once they are under 0.35 eV/Å and two steps have gained under 0.03 eV.", "check_against_measurements": {"summary": "This method failed its comparison with measurements on such contacts. Against 47 published barriers of cleanly laid contacts on III–V crystals, nearly all pure metals and two on an antimony-covered face, it was 0.30 eV off (root mean square), and 0.19 eV too low on average. The difference between two contacts on one crystal was 0.22 eV off, which is worse than the 0.17 eV of predicting none, though the difference between two semiconductors under one metal did beat that. These compounds, the ordered alloys and interface energies are unchecked. So these values are this method's, and aren't known to be a real contact's.", "properties": {}}, "notes": ["every interface is clean and at 0 K; the search lets the outer 3 to 4 Å of each crystal mix, which for a reactive metal can take up most or all of the contact, as that may be only 11 Å thick", "the search is short and can miss the lowest arrangement, and the barriers have no image lowering or band bending", "the k-mesh is shifted to leave out the zone's centre, so states at a band's very edge aren't sampled; a negative barrier means that the Fermi level lies in the band, and its size is rough", "VASP supplied the band edges' small steps from the k-mesh to the true extrema, and the spin–orbit shift"], "caution": "Some of these results are doubtful; see the notes after them.", "electron_barrier_eV": 0.56, "hole_barrier_eV": 1.69, "hse06_band_gap_eV": 2.26, "interface_energy_J_per_m2": 0.4, "interface_energy_with_no_reservoir_J_per_m2": 1.06, "values_are": "means over the cells", "cells_without_a_result": 0, "barrier_standard_error_eV": 0.1, "barrier_standard_error_is": "from the 0.14 eV by which such a contact's cells usually scatter", "chemical_potentials_against_the_elements_eV": {"Al": -0.75, "P": -0.75, "La": -1.18, "Ir": -0.59}, "cells": [{"contact_face": "(100)", "contact_strains_percent": [0.5, 0.5], "area_angstrom2": 59.9, "formula": "Al36Ir31La17P40", "electron_barrier_eV": 0.52, "hole_barrier_eV": 1.74, "interface_energy_J_per_m2": 0.38, "rough_electron_barriers_at_the_semiconductors_upper_and_lower_faces_from_the_field_in_its_middle_eV": [0.42, 0.62], "k_mesh": [4, 4, 1], "largest_force_eV_per_angstrom": 0.114, "relaxation_settled": true, "thickest_mixed_layer_angstrom": 2.6, "contact_atoms": 48, "contact_atoms_over_3.6_angstrom_from_the_semiconductors": 24, "structure_from_the_learned_potential": {"lattice_angstrom": [[7.738, 0.0, 0.0], [0.0, 7.738, 0.0], [3.612, 1.687, 41.215]], "species": ["La", "La", "Ir", "Ir", "Ir", "Ir", "La", "La", "P", "Ir", "P", "P", "Ir", "Ir", "P", "La", "Al", "Al", "Al", "Al", "P", "P", "P", "P", "Al", "Al", "Al", "Al", "P", "P", "P", "P", "Al", "Al", "Al", "Al", "P", "P", "P", "P", "Al", "Al", "Al", "Al", "P", "P", "P", "P", "Al", "Al", "Al", "Al", "P", "P", "P", "P", "Al", "Al", "Al", "Al", "P", "P", "P", "P", "Al", "Al", "Al", "Al", "P", "P", "P", "P", "Al", "Al", "Al", "Al", "P", "P", "P", "P", "Al", "Al", "Al", "Al", "La", "P", "La", "Ir", "Ir", "Ir", "P", "P", "Ir", "P", "La", "La", "Ir", "Ir", "Ir", "Ir", "La", "La", "Ir", "Ir", "Ir", "Ir", "La", "La", "Ir", "Ir", "Ir", "Ir", "La", "La", "Ir", "Ir", "Ir", "Ir", "La", "La", "Ir", "Ir", "Ir", "Ir"], "cartesian_positions_angstrom": [[1.682, 0.728, -17.132], [5.638, 4.435, -17.103], [6.492, 7.412, -16.283], [0.742, 5.432, -16.226], [4.576, 1.586, -16.211], [2.485, 3.448, -16.138], [3.638, 6.233, -15.272], [7.222, 2.336, -14.762], [0.369, 7.05, -14.666], [4.388, 3.496, -14.064], [2.212, 2.676, -13.967], [4.456, 1.092, -13.95], [2.099, 0.397, -13.52], [6.049, 7.19, -13.413], [6.098, 4.829, -13.202], [1.483, 5.174, -12.664], [0.04, 0.218, -11.858], [4.009, 7.587, -11.796], [4.334, 3.708, -11.605], [6.843, 4.066, -11.036], [3.737, 5.699, -10.338], [0.032, 2.042, -10.306], [3.928, 1.774, -10.307], [7.757, 6.056, -10.186], [1.996, 1.946, -8.944], [5.815, 1.894, -8.902], [5.711, 5.833, -8.924], [1.919, 5.805, -8.814], [5.808, 3.872, -7.571], [1.943, 0.035, -7.524], [1.941, 3.843, -7.517], [5.791, 7.724, -7.511], [3.884, 3.868, -6.154], [3.867, 0.009, -6.137], [-0.009, 3.867, -6.156], [0.001, -0.004, -6.151], [3.869, 5.804, -4.788], [3.869, 1.935, -4.788], [0.0, 5.804, -4.788], [0.0, 1.935, -4.788], [5.804, 1.935, -3.42], [5.804, 5.804, -3.42], [1.935, 1.935, -3.42], [1.935, 5.804, -3.42], [5.804, 3.869, -2.052], [5.804, 0.0, -2.052], [1.935, 3.869, -2.052], [1.935, 0.0, -2.052], [0.0, 0.0, -0.684], [0.0, 3.869, -0.684], [3.869, 0.0, -0.684], [3.869, 3.869, -0.684], [0.0, 1.935, 0.684], [0.0, 5.804, 0.684], [3.869, 1.935, 0.684], [3.869, 5.804, 0.684], [1.935, 5.804, 2.052], [1.935, 1.935, 2.052], [5.804, 5.804, 2.052], [5.804, 1.935, 2.052], [1.935, 0.0, 3.42], [1.935, 3.869, 3.42], [5.804, 0.0, 3.42], [5.804, 3.869, 3.42], [3.869, 3.869, 4.788], [3.869, 0.0, 4.788], [7.738, 3.869, 4.788], [7.738, 0.0, 4.788], [3.887, 5.779, 6.167], [3.899, 1.958, 6.146], [7.727, 5.768, 6.191], [7.703, 1.971, 6.186], [1.954, 1.95, 7.462], [1.956, 5.651, 7.515], [5.791, 5.812, 7.56], [5.774, 2.034, 7.576], [1.96, 7.682, 8.57], [5.638, 0.043, 8.991], [2.092, 3.758, 8.991], [5.812, 3.99, 9.195], [0.121, 0.128, 9.948], [0.282, 3.677, 10.502], [5.891, 1.954, 10.591], [3.704, 3.887, 10.865], [2.773, 0.39, 11.197], [0.77, 5.84, 11.516], [5.682, 6.597, 11.86], [0.176, 1.674, 11.912], [4.749, 2.1, 12.679], [2.763, 5.365, 12.701], [2.38, 2.807, 13.062], [4.735, 4.362, 13.355], [0.462, 6.994, 13.497], [6.521, 0.961, 13.837], [7.499, 4.086, 14.046], [3.233, 0.154, 14.585], [2.301, 3.178, 15.377], [6.185, 7.008, 15.425], [4.277, 5.117, 15.444], [0.361, 1.294, 15.491], [5.201, 2.384, 16.311], [1.304, 6.034, 16.436], [6.156, 5.097, 17.316], [2.385, 1.329, 17.315], [0.398, 3.272, 17.302], [4.258, 7.129, 17.318], [7.137, 0.363, 18.235], [3.291, 4.218, 18.401], [0.38, 5.216, 19.255], [4.29, 1.318, 19.244], [6.236, 3.222, 19.277], [2.307, 7.149, 19.248], [1.326, 2.24, 20.232], [5.233, 6.191, 20.217], [2.338, 5.202, 21.183], [6.197, 1.311, 21.202], [4.267, 3.242, 21.185], [0.421, 7.115, 21.226], [3.338, 0.381, 22.145], [7.195, 4.296, 22.102], [4.257, 5.126, 23.164], [0.356, 1.292, 23.162], [2.33, 3.29, 23.125], [6.239, 7.103, 23.132]]}, "structure_relaxed_in_r2scan": {"lattice_angstrom": [[7.738, 0.0, 0.0], [0.0, 7.738, 0.0], [3.599, 1.683, 41.212]], "species": ["La", "La", "Ir", "Ir", "Ir", "Ir", "La", "La", "P", "Ir", "P", "P", "Ir", "Ir", "P", "La", "Al", "Al", "Al", "Al", "P", "P", "P", "P", "Al", "Al", "Al", "Al", "P", "P", "P", "P", "Al", "Al", "Al", "Al", "P", "P", "P", "P", "Al", "Al", "Al", "Al", "P", "P", "P", "P", "Al", "Al", "Al", "Al", "P", "P", "P", "P", "Al", "Al", "Al", "Al", "P", "P", "P", "P", "Al", "Al", "Al", "Al", "P", "P", "P", "P", "Al", "Al", "Al", "Al", "P", "P", "P", "P", "Al", "Al", "Al", "Al", "La", "P", "La", "Ir", "Ir", "Ir", "P", "P", "Ir", "P", "La", "La", "Ir", "Ir", "Ir", "Ir", "La", "La", "Ir", "Ir", "Ir", "Ir", "La", "La", "Ir", "Ir", "Ir", "Ir", "La", "La", "Ir", "Ir", "Ir", "Ir", "La", "La", "Ir", "Ir", "Ir", "Ir"], "cartesian_positions_angstrom": [[1.669, 0.734, -17.084], [5.622, 4.41, -17.153], [6.469, 7.424, -16.278], [0.729, 5.456, -16.251], [4.575, 1.568, -16.238], [2.481, 3.474, -16.19], [3.659, 6.229, -15.307], [7.196, 2.336, -14.799], [0.349, 7.044, -14.658], [4.37, 3.504, -14.041], [2.206, 2.667, -14.071], [4.426, 1.101, -13.986], [2.104, 0.401, -13.554], [6.006, 7.187, -13.411], [6.089, 4.829, -13.227], [1.521, 5.131, -12.682], [0.067, 0.189, -11.882], [3.962, 7.617, -11.81], [4.367, 3.743, -11.572], [6.883, 4.031, -11.057], [3.75, 5.731, -10.339], [0.022, 1.985, -10.307], [3.934, 1.785, -10.308], [7.758, 6.046, -10.211], [1.992, 1.944, -8.96], [5.815, 1.889, -8.903], [5.715, 5.838, -8.948], [1.92, 5.804, -8.839], [5.806, 3.877, -7.574], [1.945, 0.032, -7.533], [1.941, 3.845, -7.531], [5.798, 7.72, -7.505], [3.883, 3.868, -6.168], [3.866, 0.006, -6.15], [-0.008, 3.868, -6.172], [0.007, -0.004, -6.161], [3.869, 5.804, -4.788], [3.869, 1.935, -4.788], [0.0, 5.804, -4.788], [0.0, 1.935, -4.788], [5.804, 1.935, -3.42], [5.804, 5.804, -3.42], [1.935, 1.935, -3.42], [1.935, 5.804, -3.42], [5.804, 3.869, -2.052], [5.804, 0.0, -2.052], [1.935, 3.869, -2.052], [1.935, 0.0, -2.052], [0.0, 0.0, -0.684], [0.0, 3.869, -0.684], [3.869, 0.0, -0.684], [3.869, 3.869, -0.684], [0.0, 1.935, 0.684], [0.0, 5.804, 0.684], [3.869, 1.935, 0.684], [3.869, 5.804, 0.684], [1.935, 5.804, 2.052], [1.935, 1.935, 2.052], [5.804, 5.804, 2.052], [5.804, 1.935, 2.052], [1.935, 0.0, 3.42], [1.935, 3.869, 3.42], [5.804, 0.0, 3.42], [5.804, 3.869, 3.42], [3.869, 3.869, 4.788], [3.869, 0.0, 4.788], [7.738, 3.869, 4.788], [7.738, 0.0, 4.788], [3.899, 5.781, 6.159], [3.914, 1.954, 6.146], [7.729, 5.772, 6.184], [7.71, 1.966, 6.173], [1.961, 1.973, 7.461], [1.964, 5.673, 7.515], [5.8, 5.796, 7.573], [5.795, 2.005, 7.588], [1.959, 7.708, 8.566], [5.659, 0.02, 8.997], [2.107, 3.784, 8.974], [5.826, 3.951, 9.187], [0.125, 0.101, 9.962], [0.286, 3.686, 10.471], [5.911, 1.926, 10.656], [3.723, 3.849, 10.85], [2.808, 0.287, 11.204], [0.752, 5.83, 11.521], [5.684, 6.579, 11.888], [0.276, 1.701, 11.902], [4.748, 2.106, 12.712], [2.728, 5.271, 12.726], [2.296, 2.784, 13.014], [4.714, 4.344, 13.421], [0.464, 7.021, 13.507], [6.55, 0.96, 13.83], [7.507, 4.097, 14.019], [3.218, 0.156, 14.552], [2.276, 3.148, 15.35], [6.12, 7.067, 15.461], [4.276, 5.119, 15.486], [0.344, 1.28, 15.551], [5.223, 2.38, 16.286], [1.276, 6.054, 16.388], [6.152, 5.132, 17.345], [2.385, 1.35, 17.312], [0.398, 3.282, 17.316], [4.235, 7.131, 17.341], [7.141, 0.358, 18.261], [3.278, 4.244, 18.362], [0.361, 5.215, 19.262], [4.248, 1.34, 19.238], [6.203, 3.238, 19.259], [2.284, 7.147, 19.236], [1.335, 2.281, 20.209], [5.217, 6.194, 20.214], [2.323, 5.206, 21.17], [6.186, 1.339, 21.192], [4.268, 3.256, 21.174], [0.395, 7.116, 21.211], [3.295, 0.385, 22.134], [7.151, 4.268, 22.086], [4.252, 5.155, 23.117], [0.34, 1.344, 23.104], [2.331, 3.281, 23.078], [6.211, 7.141, 23.105]]}}, {"contact_face": "(111)", "contact_strains_percent": [0.5, -3.3], "area_angstrom2": 74.9, "formula": "Al41Ir31La19P44", "electron_barrier_eV": 0.61, "hole_barrier_eV": 1.65, "interface_energy_J_per_m2": 0.43, "depth_of_the_deepest_atom_whose_bonding_differs_from_the_bulks_angstrom": 4.1, "k_mesh": [6, 2, 1], "largest_force_eV_per_angstrom": 0.116, "relaxation_settled": true, "thickest_mixed_layer_angstrom": 3.1, "contact_atoms": 50, "contact_atoms_over_3.6_angstrom_from_the_semiconductors": 24, "structure_from_the_learned_potential": {"lattice_angstrom": [[3.869, 3.869, 0.0], [-11.608, 7.738, 0.0], [0.114, -0.321, 36.234]], "species": ["La", "La", "La", "Ir", "Ir", "Ir", "La", "La", "La", "P", "P", "Ir", "Ir", "P", "Ir", "Ir", "P", "Ir", "Al", "La", "Al", "Al", "Al", "La", "Al", "P", "P", "P", "P", "P", "Al", "Al", "Al", "Al", "Al", "P", "P", "P", "P", "P", "Al", "Al", "Al", "Al", "Al", "P", "P", "P", "P", "P", "Al", "Al", "Al", "Al", "Al", "P", "P", "P", "P", "P", "Al", "Al", "Al", "Al", "Al", "P", "P", "P", "P", "P", "Al", "Al", "Al", "Al", "Al", "P", "P", "P", "P", "P", "Al", "Al", "Al", "Al", "Al", "P", "P", "P", "P", "P", "Al", "Al", "Al", "Al", "Al", "P", "P", "P", "P", "P", "La", "La", "Ir", "Ir", "Al", "La", "La", "La", "Ir", "Ir", "Ir", "Ir", "Ir", "Ir", "Ir", "Ir", "Ir", "La", "La", "La", "Ir", "Ir", "Ir", "La", "La", "La", "Ir", "Ir", "Ir", "Ir", "Ir", "Ir", "Ir", "Ir", "Ir"], "cartesian_positions_angstrom": [[-8.408, 5.451, -14.344], [-3.089, 4.004, -14.218], [-9.457, 10.538, -14.197], [-2.381, 7.097, -13.74], [-0.884, 1.824, -13.555], [-7.335, 8.399, -13.626], [-0.224, 4.946, -13.033], [-5.39, 6.077, -12.985], [-10.249, 7.825, -12.494], [-3.434, 7.907, -11.814], [2.349, 4.237, -11.488], [0.684, 2.647, -11.05], [-2.621, 5.73, -11.304], [-7.379, 7.784, -11.415], [-5.44, 9.012, -11.377], [-8.094, 9.887, -10.914], [-3.891, 3.849, -11.134], [-1.979, 2.692, -11.206], [-5.862, 3.8, -9.904], [-0.223, 5.077, -9.411], [-7.359, 5.909, -9.968], [-9.602, 9.778, -9.0], [-6.326, 9.778, -9.119], [-4.111, 5.797, -8.653], [-0.998, 1.978, -9.042], [-5.781, 3.656, -7.496], [-5.916, 7.846, -7.633], [-9.691, 7.777, -7.64], [2.024, 3.979, -7.581], [-1.944, 3.765, -7.513], [-11.558, 7.75, -6.164], [-3.96, 7.82, -6.168], [-7.771, 7.74, -6.2], [0.013, 3.874, -6.147], [-3.83, 3.787, -6.098], [0.0, 1.935, -4.788], [-7.738, 5.804, -4.788], [-7.738, 9.673, -4.788], [0.0, 5.804, -4.788], [-3.869, 5.804, -4.788], [-5.804, 9.673, -3.42], [-1.935, 5.804, -3.42], [-5.804, 5.804, -3.42], [-9.673, 9.673, -3.42], [-1.935, 1.935, -3.42], [-9.673, 7.738, -2.052], [-5.804, 3.869, -2.052], [-5.804, 7.738, -2.052], [1.935, 3.869, -2.052], [-1.935, 3.869, -2.052], [-3.869, 7.738, -0.684], [0.0, 3.869, -0.684], [-3.869, 3.869, -0.684], [-7.738, 7.738, -0.684], [0.0, 0.0, -0.684], [-7.738, 5.804, 0.684], [0.0, 5.804, 0.684], [-3.869, 5.804, 0.684], [-7.738, 9.673, 0.684], [0.0, 1.935, 0.684], [-1.935, 5.804, 2.052], [-9.673, 9.673, 2.052], [-1.935, 1.935, 2.052], [-5.804, 5.804, 2.052], [-5.804, 9.673, 2.052], [-5.804, 3.869, 3.42], [1.935, 3.869, 3.42], [-1.935, 3.869, 3.42], [-5.804, 7.738, 3.42], [-9.673, 7.738, 3.42], [0.0, 3.869, 4.788], [-7.738, 7.738, 4.788], [0.0, 0.0, 4.788], [-3.869, 3.869, 4.788], [-3.869, 7.738, 4.788], [-0.004, 5.813, 6.161], [-7.74, 9.664, 6.154], [0.01, 1.945, 6.157], [-3.873, 5.798, 6.177], [-7.74, 5.797, 6.167], [-1.927, 2.006, 7.503], [-5.814, 9.64, 7.52], [-9.664, 9.658, 7.523], [-1.93, 5.795, 7.539], [-5.814, 5.783, 7.547], [1.964, 3.926, 8.818], [-9.714, 7.7, 8.891], [-1.942, 7.707, 8.926], [-5.832, 7.72, 8.933], [-1.893, 3.891, 8.977], [-0.056, 0.1, 10.248], [0.149, 3.938, 10.265], [-7.794, 7.732, 10.267], [-3.888, 7.66, 10.292], [-3.887, 3.8, 10.299], [-8.1, 9.689, 11.586], [-7.764, 5.743, 11.615], [-3.819, 5.733, 11.716], [0.231, 5.824, 11.77], [0.241, 2.073, 11.766], [-1.741, 4.021, 12.996], [-10.062, 7.291, 13.034], [2.026, 2.265, 13.448], [-4.155, 8.88, 13.706], [-4.61, 6.333, 13.864], [-1.621, 7.21, 13.912], [-7.05, 8.117, 14.001], [-1.444, 1.128, 14.067], [-7.877, 10.515, 15.682], [-6.431, 5.608, 15.698], [-3.814, 4.881, 15.744], [-1.376, 4.221, 15.816], [-9.879, 8.634, 15.774], [-9.109, 6.131, 15.858], [-3.325, 2.277, 15.913], [1.039, 3.357, 15.868], [-4.444, 7.499, 16.003], [-0.77, 1.502, 17.498], [-7.207, 8.035, 17.465], [-1.969, 6.817, 17.477], [-10.262, 7.174, 18.058], [-5.034, 5.882, 18.066], [0.133, 4.559, 18.125], [2.209, 2.403, 18.659], [-4.21, 8.929, 18.645], [-2.854, 3.759, 18.69], [-6.83, 9.564, 20.307], [-5.5, 4.385, 20.349], [-0.348, 3.075, 20.461], [-8.761, 7.646, 20.393], [-3.608, 6.302, 20.329], [1.58, 5.01, 20.401], [0.306, 0.491, 20.446], [-6.175, 6.955, 20.331], [-1.004, 5.662, 20.385]]}, "structure_relaxed_in_r2scan": {"lattice_angstrom": [[3.869, 3.869, 0.0], [-11.608, 7.738, 0.0], [0.137, -0.318, 36.228]], "species": ["La", "La", "La", "Ir", "Ir", "Ir", "La", "La", "La", "P", "P", "Ir", "Ir", "P", "Ir", "Ir", "P", "Ir", "Al", "La", "Al", "Al", "Al", "La", "Al", "P", "P", "P", "P", "P", "Al", "Al", "Al", "Al", "Al", "P", "P", "P", "P", "P", "Al", "Al", "Al", "Al", "Al", "P", "P", "P", "P", "P", "Al", "Al", "Al", "Al", "Al", "P", "P", "P", "P", "P", "Al", "Al", "Al", "Al", "Al", "P", "P", "P", "P", "P", "Al", "Al", "Al", "Al", "Al", "P", "P", "P", "P", "P", "Al", "Al", "Al", "Al", "Al", "P", "P", "P", "P", "P", "Al", "Al", "Al", "Al", "Al", "P", "P", "P", "P", "P", "La", "La", "Ir", "Ir", "Al", "La", "La", "La", "Ir", "Ir", "Ir", "Ir", "Ir", "Ir", "Ir", "Ir", "Ir", "La", "La", "La", "Ir", "Ir", "Ir", "La", "La", "La", "Ir", "Ir", "Ir", "Ir", "Ir", "Ir", "Ir", "Ir", "Ir"], "cartesian_positions_angstrom": [[-8.411, 5.452, -14.342], [-3.074, 3.988, -14.2], [-9.451, 10.505, -14.208], [-2.416, 7.102, -13.768], [-0.937, 1.739, -13.573], [-7.348, 8.376, -13.682], [-0.215, 4.933, -13.034], [-5.401, 6.09, -13.014], [-10.245, 7.84, -12.404], [-3.442, 7.904, -11.825], [2.354, 4.274, -11.519], [0.687, 2.697, -11.033], [-2.622, 5.722, -11.299], [-7.387, 7.812, -11.435], [-5.466, 9.008, -11.425], [-8.143, 9.896, -10.911], [-3.91, 3.857, -11.174], [-1.968, 2.729, -11.173], [-5.881, 3.825, -9.936], [-0.228, 5.125, -9.393], [-7.408, 5.926, -10.008], [-9.632, 9.798, -8.962], [-6.306, 9.759, -9.124], [-4.13, 5.792, -8.675], [-0.962, 1.949, -9.034], [-5.769, 3.607, -7.51], [-5.887, 7.867, -7.617], [-9.684, 7.771, -7.652], [2.018, 3.979, -7.563], [-1.941, 3.736, -7.525], [-11.552, 7.745, -6.172], [-3.936, 7.823, -6.172], [-7.757, 7.739, -6.214], [0.005, 3.874, -6.148], [-3.823, 3.788, -6.101], [0.0, 1.935, -4.788], [-7.738, 5.804, -4.788], [-7.738, 9.673, -4.788], [0.0, 5.804, -4.788], [-3.869, 5.804, -4.788], [-5.804, 9.673, -3.42], [-1.935, 5.804, -3.42], [-5.804, 5.804, -3.42], [-9.673, 9.673, -3.42], [-1.935, 1.935, -3.42], [-9.673, 7.738, -2.052], [-5.804, 3.869, -2.052], [-5.804, 7.738, -2.052], [1.935, 3.869, -2.052], [-1.935, 3.869, -2.052], [-3.869, 7.738, -0.684], [0.0, 3.869, -0.684], [-3.869, 3.869, -0.684], [-7.738, 7.738, -0.684], [0.0, 0.0, -0.684], [-7.738, 5.804, 0.684], [0.0, 5.804, 0.684], [-3.869, 5.804, 0.684], [-7.738, 9.673, 0.684], [0.0, 1.935, 0.684], [-1.935, 5.804, 2.052], [-9.673, 9.673, 2.052], [-1.935, 1.935, 2.052], [-5.804, 5.804, 2.052], [-5.804, 9.673, 2.052], [-5.804, 3.869, 3.42], [1.935, 3.869, 3.42], [-1.935, 3.869, 3.42], [-5.804, 7.738, 3.42], [-9.673, 7.738, 3.42], [0.0, 3.869, 4.788], [-7.738, 7.738, 4.788], [0.0, 0.0, 4.788], [-3.869, 3.869, 4.788], [-3.869, 7.738, 4.788], [0.004, 5.813, 6.16], [-7.733, 9.663, 6.152], [0.016, 1.946, 6.15], [-3.867, 5.801, 6.179], [-7.734, 5.796, 6.167], [-1.916, 2.01, 7.508], [-5.807, 9.636, 7.533], [-9.66, 9.656, 7.524], [-1.921, 5.802, 7.549], [-5.809, 5.789, 7.562], [1.986, 3.925, 8.81], [-9.711, 7.705, 8.878], [-1.926, 7.714, 8.937], [-5.821, 7.72, 8.947], [-1.874, 3.894, 8.965], [-0.043, 0.072, 10.253], [0.171, 3.934, 10.251], [-7.802, 7.742, 10.268], [-3.872, 7.682, 10.326], [-3.858, 3.813, 10.302], [-8.091, 9.68, 11.607], [-7.754, 5.773, 11.598], [-3.731, 5.74, 11.731], [0.26, 5.834, 11.76], [0.231, 2.047, 11.728], [-1.625, 4.018, 12.966], [-10.082, 7.267, 13.097], [1.972, 2.286, 13.44], [-4.203, 8.875, 13.686], [-4.655, 6.334, 13.834], [-1.624, 7.169, 13.95], [-7.095, 8.13, 14.054], [-1.446, 1.136, 14.061], [-7.883, 10.534, 15.667], [-6.46, 5.618, 15.644], [-3.85, 4.869, 15.722], [-1.411, 4.214, 15.826], [-9.893, 8.638, 15.812], [-9.126, 6.1, 15.885], [-3.324, 2.274, 15.966], [1.002, 3.371, 15.816], [-4.446, 7.494, 15.987], [-0.774, 1.524, 17.492], [-7.216, 8.027, 17.47], [-2.014, 6.794, 17.493], [-10.286, 7.192, 18.046], [-5.062, 5.864, 18.043], [0.102, 4.56, 18.123], [2.208, 2.423, 18.615], [-4.2, 8.933, 18.656], [-2.868, 3.734, 18.712], [-6.856, 9.538, 20.242], [-5.474, 4.358, 20.31], [-0.326, 3.062, 20.434], [-8.78, 7.637, 20.328], [-3.602, 6.304, 20.291], [1.591, 5.004, 20.349], [0.301, 0.507, 20.411], [-6.157, 6.967, 20.278], [-0.996, 5.66, 20.388]]}}], "notes_on_the_results": {"notes": ["in cells 1 and 2 the two interfaces together are rich in the semiconductor's anions, as the search could choose among a face's endings and add atoms; a real contact with fewer to draw on could have another barrier", "in all of its cells the two crystals have mixed, so the interface isn't abrupt: the barrier there is that of the mixed layer found, and not of the contact's own crystal and face, and the interface energy includes the heat of that reaction, as far as this thin cell and short search let it go", "the search could add or remove atoms at the chemical potentials given, as if from a reservoir, and the interface energy includes what that gained; had the two crystals been their only source, with pure elements left over, the same cells would give 1.06 J/m², or less if those elements reacted in turn"]}, "run_times": ["structure search with the learned potential PET-MAD, 2 runs (124 to 135 atoms): 738 to 750 s each on 16 vCPUs (AMD EPYC).", "r²SCAN relaxation in our DFT code, 2 runs (124 to 135 atoms): 172 to 223 s each on 16 vCPUs (AMD EPYC).", "r²SCAN single point in our DFT code (124 atoms): 453 s on 16 vCPUs (AMD EPYC).", "r²SCAN single point in our DFT code (135 atoms): 119 s on 16 vCPUs (AMD EPYC)."]}